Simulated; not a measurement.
{"formula": "AgCrHfS4", "space_group": "P2/m", "property": "electric field gradients and quadrupole couplings", "method": {"name": "r²SCAN", "program": "dft", "known_error": "In our tests on 74 crystals, none a known magnet or with a U, 83 quadrupole couplings lay typically 10% from the measured ones, but small ones can be far off, and in four salts with nearly degenerate d orbitals Fe's Mössbauer splittings were mostly 1.6 to 3 times too large."}, "notes": ["The gradients are for atoms at rest. Vzz is the tensor's principal value of largest size. A coupling is the size of eQVzz/h, for the isotope's tabulated quadrupole moment Q (Stone, IAEA, INDC(NDS)-0833, 2021). A site's number counts its element's sites in the structure's order.", "Spin–orbit coupling is left out, which can move the gradients at and beside Hf. In our tests it moved some heavy elements' by next to nothing, and Bi's in Bi₂Se₃ by over half.", "The gradients are those of the magnetic state, whose order, uneven filling of the orbitals or slight distortion can give a site a gradient or an asymmetry that the structure's symmetry forbids. Where it makes a site's atoms differ, the largest is given. An NQR line leaves out the hyperfine field of that order, which would split it.", "The remaining notes are on the crystal's structure and ground state.", "r²SCAN can choose the wrong magnetic order, or give one to a crystal that really has none."], "caution": "Some of these results are doubtful; see the notes after them.", "values": {"sites": {"Ag1": {"Vzz_1e21_V_per_m2": -3.17, "asymmetry": 0.13}, "Ag2": {"Vzz_1e21_V_per_m2": -10.8, "asymmetry": 0.49}, "Cr": {"Vzz_1e21_V_per_m2": 1.12, "asymmetry": 0.24, "isotope": "53Cr", "quadrupole_coupling_size_MHz": 4.05, "highest_NQR_line_MHz": 2.04}, "Hf": {"Vzz_1e21_V_per_m2": -3.23, "asymmetry": 0.53, "isotope": "177Hf", "quadrupole_coupling_size_MHz": 263, "highest_NQR_line_MHz": 54.7}, "S1": {"Vzz_1e21_V_per_m2": 4.61, "asymmetry": 0.27, "Vzz_axis": "towards a neighbouring Cr", "isotope": "33S", "quadrupole_coupling_size_MHz": 7.73, "highest_NQR_line_MHz": 3.91}, "S2": {"Vzz_1e21_V_per_m2": 3.74, "asymmetry": 0.93, "Vzz_axis": "at 16° to its shortest bond (to Cr)", "isotope": "33S", "quadrupole_coupling_size_MHz": 6.28, "highest_NQR_line_MHz": 3.56}, "S3": {"Vzz_1e21_V_per_m2": -4.16, "asymmetry": 0.76, "Vzz_axis": "at 78° to its shortest bond (to Cr)", "isotope": "33S", "quadrupole_coupling_size_MHz": 6.98, "highest_NQR_line_MHz": 3.81}, "S4": {"Vzz_1e21_V_per_m2": -6.79, "asymmetry": 0.43, "Vzz_axis": "towards a neighbouring Hf", "isotope": "33S", "quadrupole_coupling_size_MHz": 11.4, "highest_NQR_line_MHz": 5.87}}}, "structure": {"cell": {"a": 6.128, "b": 3.604, "c": 12.964, "beta": 86.31}, "sites": [["Ag", "1a", 0, 0, 0], ["Ag", "1h", 0.5, 0.5, 0.5], ["Cr", "2m", 0.0385, 0, 0.7478], ["Hf", "2n", 0.5268, 0.5, 0.7541], ["S", "2m", 0.2788, 0, 0.3569], ["S", "2m", 0.3437, 0, 0.8648], ["S", "2n", 0.1309, 0.5, 0.1461], ["S", "2n", 0.2011, 0.5, 0.6432]], "relaxed_in": "r²SCAN", "starting_structure": "a calculated one from the Materials Project"}, "ground_state": {"method": "r²SCAN", "program": "dft", "energy_above_hull_meV_per_atom": 28, "magnetic_order": "antiferromagnetic"}, "notes_on_the_results": {"notes": ["By Löwdin's projections, S1's p orbital along the axis of Vzz holds 1.52 electrons, and the two across it 1.59 each on average; S3's p orbital along the axis of Vzz holds 1.63 electrons, and the two across it 1.57 each on average; S4's p orbital along the axis of Vzz holds 1.66 electrons, and the two across it 1.54 each on average. These counts move charge from anions to cations, so they compare only between sites with like neighbours, and to about 0.03 electron. In our tests an imbalance of under 0.2 electron followed the gradient poorly.", "Where the asymmetry is near 1, Vzz's sign and axis say little.", "The remaining notes are on the crystal's structure and ground state.", "Another structure of this formula, one from the Materials Project in space group Imma, lies 24 meV per atom below the crystal.", "Without a U, the gap in r²SCAN of a compound with moments on an open d shell can be several times too narrow."]}, "run_times": {"this_property": ["r²SCAN single point with electric field gradients (28 atoms, 72 k-points, spin-polarised): 43 s on 16 vCPUs (AMD EPYC).", "r²SCAN single point (28 atoms, 72 k-points, spin-polarised): 54 s on 16 vCPUs (AMD EPYC).", "Together these used 26 vCPU-minutes."]}}